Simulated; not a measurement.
{"formula": "Co3Zn5", "space_group": "Cmmm", "property": "plasma frequency and Fermi velocity", "method": {"name": "r²SCAN", "program": "The DFT code and BoltzTraP2 26.3.1", "known_error": "In our tests on 28 metals, its plasma frequencies missed the measured ones by 13% in the median and were mostly too high, most of all in the magnets Fe and FeSn, at 1.7 and 2.6 times the measured."}, "notes": ["BoltzTraP2 interpolated the bands from 6084 irreducible k-points. The sums over the Fermi surface are at 300 K, without spin–orbit coupling. The plasma frequency is Drude's, unscreened. All electrons are taken to have one mean free path λ, which isn't calculated. Correlations that make electrons heavier are left out.", "These are the figures of the magnetic order that is given, and can change much with that order.", "The remaining notes are on the crystal's structure and ground state.", "r²SCAN puts the magnetic metals Cr, Fe and Co too low in energy beside many of their compounds, so one that has been made can seem unstable, most of all where that element is among its competing phases.", "r²SCAN can give a metal moments that are too large, or that the real one lacks, and can choose the wrong order."], "structure": {"cell": {"a": 7.292, "b": 7.396, "c": 3.704}, "sites": [["Co", "2a", 0, 0, 0], ["Co", "4j", 0, 0.2541, 0.5], ["Zn", "2b", 0.5, 0, 0], ["Zn", "4e", 0.25, 0.25, 0], ["Zn", "4h", 0.2384, 0, 0.5]], "relaxed_in": "r²SCAN", "starting_structure": "a calculated one from the Alexandria database"}, "values": {"plasma_frequency_eV": 6.19, "rms_fermi_velocity_1e5_m_per_s": 8.11, "resistivity_times_mean_free_path_1e-16_ohm_m2": 12.3, "lowest_plasma_frequency_eV": 6.01, "highest_plasma_frequency_eV": 6.36, "resistivity_times_mean_free_path_along_best_axis_1e-16_ohm_m2": 11.9, "resistivity_times_mean_free_path_along_worst_axis_1e-16_ohm_m2": 13.0, "spin_polarisation_of_current_percent": 87}, "ground_state": {"method": "r²SCAN", "program": "dft", "energy_above_hull_meV_per_atom": 65, "magnetic_order": "ferromagnetic"}, "notes_on_the_results": {"notes": ["The plasma frequency is 6.36 eV along a, 6.18 along c and 6.01 along b, with a root mean square of 6.19.", "The resistivity times λ is 11.9 × 10⁻¹⁶ Ω m² along a, 12.1 along c and 13.0 along b, with a harmonic mean of 12.3.", "The mean plasma frequency is 5.99 eV for the majority spin and 1.55 eV for the minority spin, which add in squares. In these sums the two spins have 0.15 and 0.13 states per eV and atom, with root-mean-square velocities of 10.8 and 2.94 × 10⁵ m/s. With one relaxation time, the current's spin polarisation is 87%, in favour of the majority spin."]}, "run_times": {"this_property": ["r²SCAN single point with band energies, 17 runs (8 atoms, 896 k-points, spin-polarised): from 19 s (bands at 142 k-points) to 38 s (bands at 870 k-points) on 16 vCPUs (AMD EPYC), summing to 7.9 min.", "BoltzTraP2, band interpolation and Boltzmann transport, 4 runs (8 atoms, 11 bands): from 28 s (142 irreducible k-points) to 60 s (2,263 irreducible k-points) on 4 vCPUs (AMD EPYC), summing to 2.6 min.", "BoltzTraP2, band interpolation and Boltzmann transport (8 atoms, 11 bands, 6,084 irreducible k-points): 2.2 min on 32 vCPUs (AMD EPYC).", "Together these used 3.4 vCPU-hours."]}}